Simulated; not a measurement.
{"formula": "La2RuZn", "space_group": "P2_1/m", "property": "orbital make-up of the electronic states", "method": {"name": "r²SCAN, with Löwdin's projections of the states", "program": "our DFT code", "known_error": "In our tests on 61 crystals, our DFT code and VASP agreed within 0.05 eV on a centre and 1 point on a share nine times in ten, but another choice of orbitals often changes a share by 10 to 60% of itself, and typically moves a centre by 0.1 eV, or by 0.3 for an early metal's d and 0.7 for a metal's p."}, "notes": ["Our DFT code projects the states on free atoms' orbitals, made orthogonal by Löwdin's method, and our own script averages over energy, so counts and shares are approximate.", "A shell's centre is the mean energy of the middle 80% of its filled states, over all its element's atoms, and its marks are the means around their 10% and 90% points. Its count includes its share of the bonds, so a formally empty shell has one too.", "In our tests against measurement (in arXiv:1505.05245 and arXiv:2007.11150), r²SCAN put the d states of Zn and Cd 1.6 to 3.2 eV too high.", "Energies are from the Fermi level, and states are counted down to −12 eV, or −17 for La 5d and Zn 3d. A shell may have gaps between its marks, so its centre is a mean and needn't be a level. Weight in a distant band can pull a mark far out, and the centre too.", "Densities of states are of both spins, and are converged to about 5%, except beside narrow peaks and in dips. Those at the Fermi level are averaged over about 0.1 eV, so beside a steep edge they take in its tail.", "The rest of the states lies in shells that aren't named, such as most elements' outer s, or in no orbital, as between the atoms. Most metals' empty p shells aren't projected on, so their neighbours' counts and shares take in part of that weight.", "The d shell of La is wide enough to take in part of the neighbours' states, so its weight in the filled states and at the Fermi level can be too high.", "The f shell of La is empty in the free atom, so its count is mixed in from other states, and its weight in the filled states and at the Fermi level depends much on the projection."], "structure": {"cell": {"a": 6.233, "b": 4.042, "c": 8.605, "beta": 110.4}, "sites": [["La", "2e", 0.1842, 0.25, 0.4071], ["La", "2e", 0.7288, 0.25, 0.9524], ["Ru", "2e", 0.1105, 0.25, 0.7784], ["Zn", "2e", 0.6472, 0.25, 0.284]], "relaxed_in": "r²SCAN", "starting_structure": "a calculated one from the Open Quantum Materials Database"}, "values": {"filled_shells": {"La 5d": {"electrons_per_atom": 2.3, "centre_eV": -1.73, "lower_mark_eV": -4.1, "upper_mark_eV": -0.2}, "La 4f": {"electrons_per_atom": 0.2, "centre_eV": -1.42, "lower_mark_eV": -2.9, "upper_mark_eV": -0.2}, "Ru 4d": {"electrons_per_atom": 7.5, "centre_eV": -1.78, "lower_mark_eV": -2.7, "upper_mark_eV": -1.1}, "Zn 3d": {"electrons_per_atom": 9.9, "centre_eV": -7.3, "lower_mark_eV": -7.3, "upper_mark_eV": -7.2}}, "states_at_the_fermi_level_per_eV_per_atom": 0.76, "mean_states_per_eV_per_atom_in_ranges_from_the_fermi_level": {"−1.5 to 0 eV": 0.83, "−0.3 to 0 eV": 0.84, "0 to 0.3 eV": 0.8, "0 to 1.5 eV": 1.02}, "shares_at_the_fermi_level_percent": {"La 5d": 59, "Ru 4d": 13, "La 4f": 5, "the rest": 23}, "states_at_the_fermi_level_per_eV_per_atom_of_its_element": {"La 5d": 0.9, "La 4f": 0.083, "Ru 4d": 0.39, "Zn 3d": 0.01}}, "ground_state": {"method": "r²SCAN", "program": "our DFT code", "energy_above_hull_meV_per_atom": 68, "magnetic_order": "none"}, "notes_on_the_results": {"notes": ["Within 1.5 eV of the Fermi level the density of states, per eV and atom and averaged over about 0.1 eV, is highest (1.64) at the lower end of that range. Within 1.5 eV of the Fermi level it is lowest (0.37) at −0.75 eV."]}, "run_times": {"this_property": ["Our DFT code, r²SCAN single point with density of states (8 atoms, 270 k-points, 1,408-point k-mesh for the density of states): 27 s on 16 vCPUs (AMD EPYC)."]}}